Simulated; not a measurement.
{"formula": "K2NaInF6", "space_group": "Fm-3m", "property": "dielectric response", "method": {"name": "r²SCAN perturbation theory, at 0 K", "program": "dft", "known_error": "In our tests against measurements, in r²SCAN, electronic permittivities of main-group and closed-shell compounds were typically 4% too high (65 crystals)."}, "notes": ["The indices and the reflectance, at normal incidence, hold well below the gap and above the vibrations, and the polarisability is by Clausius and Mossotti's relation.", "Tensors have x along a and y in the plane of a and b, and a Born tensor is that of the atom at its site's listed position, with a row for each direction of the field.", "The listed frequencies are harmonic, at Γ and transverse, with each degenerate set given once, and a negative one is imaginary. Stability away from Γ wasn't calculated.", "The remaining notes are on the crystal's structure and ground state.", "A real form can lie above another if it is made at high pressure or temperature. DFT can also misrank two forms, as r²SCAN puts rutile above anatase, and hcp Co above bcc.", "The gap of a halide in r²SCAN is typically 25 to 35% too narrow, by our tests."], "caution": "Some of these results are doubtful; see the notes after them.", "values": {"static_permittivity": null, "electronic_permittivity": 2.0, "ionic_permittivity": null, "refractive_index": 1.41, "principal_refractive_indices": [1.414, 1.414, 1.414], "birefringence": 0.0, "reflectance_below_the_gap": 0.029, "electronic_polarisability_Å3_per_formula_unit": 9.28, "static_permittivity_tensor": null, "electronic_permittivity_tensor": [[2.0, 0, 0], [0, 2.0, 0], [0, 0, 2.0]], "born_charges_e": [{"site": "K", "mean": 1.17}, {"site": "Na", "mean": 1.1}, {"site": "In", "mean": 2.82}, {"site": "F", "mean": -1.04, "tensor": [[-1.34, 0, 0], [0, -0.89, 0], [0, 0, -0.89]]}], "infrared_active_frequencies_cm-1": [70, 185, 262, 493], "permittivity_that_each_adds": null, "other_optical_frequencies_cm-1": [-78, 78, 106, 215, 412, 536], "highest_polar_longitudinal_frequency_cm-1": 538}, "structure": {"cell": {"a": 8.539}, "sites": [["K", "8c", 0.25, 0.25, 0.25], ["Na", "4a", 0, 0, 0], ["In", "4b", 0.5, 0.5, 0.5], ["F", "24e", 0.258, 0, 0]], "relaxed_in": "r²SCAN", "starting_structure": "a calculated one from the Materials Project"}, "ground_state": {"method": "r²SCAN", "program": "dft", "energy_above_hull_meV_per_atom": 10, "magnetic_order": "none"}, "notes_on_the_results": {"notes": ["The static permittivity is too unsure to count as a result. A vibration at Γ is imaginary, at 78i cm⁻¹, so in r²SCAN the crystal would distort, unless zero-point motion or heat holds it. The ions' response holds only at a minimum. Moving the atoms along the vibration at 78i cm⁻¹ would lower the space group to I4/m, R-3 or C2/m, or further, depending on how its components are combined. As calculated, the static permittivity would be 14.1.", "The lowest optical vibration's kinetic energy is 100% F, and the highest one's 100% F.", "The structure's symmetry forbids piezoelectricity.", "The remaining notes are on the crystal's structure and ground state.", "The crystal lies 10 meV per atom above another structure of this formula, one from OQMD in space group P2_1/c."]}, "run_times": {"this_property": ["r²SCAN DFPT Γ-point phonons, permittivity and Born charges with their ground state (10 atoms, 4×4×4 k-mesh, further k-points of its own for the field's response): 36 s on 4 vCPUs (Intel Xeon 6975P-C)."]}}